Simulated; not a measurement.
{"formula": "Ni6RhPt3", "space_group": "P2_1/m", "property": "magnetic ground state among collinear orders", "method": {"name": "r²SCAN", "program": "dft", "known_error": "On metals of V to Ni other than oxides and halides in our tests, it told rightly whether a magnet has a net moment or is an antiferromagnet in 82 of 96, made strong magnets' net moments 14% too large on average, and gave moments to 13 of 22 that have no magnetic order. Its competing phases and elements may have used any of our builds. Put on one zero, their energies agreed within 0.13 meV per atom in nine of ten, but about one magnetic run in fifty ended in another state."}, "notes": ["The moments are spins alone, and a site's is that within a sphere whose radius is about 0.4 of its atom's shortest bond.", "A label such as Ni1 counts that element's sites, in the structure's order.", "The values with spin–orbit coupling rest on a further run, with no atom moved and the spins started along c. All the others leave it out.", "Moments that are too large can reverse the polarisation's sign, as they do in iron.", "In our tests r²SCAN made most magnetic metals' net moments too large, a few by over half. A weak moment can be several times too large, and even a large one may not be real.", "The magnetic orders were compared without spin–orbit coupling, which is strong on Rh, and can change which is lowest."], "caution": "Some of these results are doubtful; see the notes after them.", "values": {"magnetic_order": "ferromagnetic", "kind_of_order_is_decided_in_this_method": true, "net_moment_μB_per_formula_unit": 7.42, "magnetisation_T": 0.69, "site_moments_μB": {"Ni1": 0.93, "Ni2": 0.96, "Ni3": 0.95, "Ni4": 0.92, "Ni5": 0.94, "Ni6": 0.94, "Rh": 1.02, "Pt1": 0.41, "Pt2": 0.42, "Pt3": 0.4}, "spin_polarisation_at_fermi_level_percent": -69, "with_spin_orbit": {"sizes_of_spin_moments_μB": {"Ni": 0.91, "Rh": 1.0, "Pt": 0.39}, "net_spin_moment_μB_per_formula_unit": 7.17}, "without_it_on_the_same_k_points": {"sizes_of_spin_moments_μB": {"Ni": 0.93, "Rh": 1.01, "Pt": 0.4}, "net_spin_moment_μB_per_formula_unit": 7.34}, "list_of_orders": [{"order": "parallel spins", "energy_meV_per_magnetic_atom": 0}, {"order": "spins opposed in none of the Ni4–Ni6 pairs at 2.52 Å, none of the Ni4–Rh pairs at 2.61 Å and all of the Ni3–Ni3 pairs at 2.68 Å (0.3 μB on only 1/3 of the Pt)", "energy_meV_per_magnetic_atom": 32}, {"order": "spins opposed in none of the Ni4–Ni6 pairs at 2.52 Å, none of the Ni4–Rh pairs at 2.61 Å and all of the Ni3–Ni3 pairs at 2.68 Å (0.4 μB on only 1/3 of the Pt)", "energy_meV_per_magnetic_atom": 32}, {"order": "spins opposed in all of the Ni4–Ni6 pairs at 2.52 Å, all of the Ni1–Pt1 pairs at 2.60 Å and all of the Ni3–Ni3 pairs at 2.68 Å (no moment on Rh and 0.2 μB on only 2/3 of the Pt)", "energy_meV_per_magnetic_atom": 60}]}, "structure": {"cell": {"a": 6.946, "b": 4.234, "c": 9.142, "beta": 111.16}, "sites": [["Ni", "2e", -0.0018, 0.25, 0.3245], ["Ni", "2e", 0.1904, 0.25, 0.1317], ["Ni", "2e", 0.3869, 0.25, 0.9284], ["Ni", "2e", 0.6007, 0.25, 0.728], ["Ni", "2e", 0.7922, 0.25, 0.5339], ["Ni", "2e", 0.9896, 0.25, 0.8277], ["Rh", "2e", 0.3888, 0.25, 0.4272], ["Pt", "2e", 0.1817, 0.25, 0.6275], ["Pt", "2e", 0.5851, 0.25, 0.225], ["Pt", "2e", 0.8002, 0.25, 0.0248]], "relaxed_in": "r²SCAN", "starting_structure": "a calculated one from the Alexandria database"}, "ground_state": {"method": "r²SCAN", "program": "dft", "energy_above_hull_meV_per_atom": 46}, "notes_on_the_results": {"notes": ["By their coarse meshes of k-points, the list's energies can be several meV off.", "The polarisation is averaged over about 0.1 eV, and is negative since it favours the minority spin.", "No state is clearly lower than this one, of those found from 46 collinear starts. The list's distances and energies, per Ni or Rh atom, are from rougher runs with fewer k-points, on the structure relaxed from parallel spins. With the two compared states relaxed and with the full k-points, the best other state (spins opposed in none of the Ni4–Ni6 pairs at 2.52 Å, none of Ni3–Pt2 at 2.56 Å, all at 2.58 Å, none of Ni4–Rh at 2.61 Å and all of Ni3–Ni3 at 2.68 Å) lies 32 meV per Ni or Rh atom higher. The list leaves out further states, from +33 up."]}}